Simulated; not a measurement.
{"formula": "BaSrBiNbO6", "space_group": "P222", "property": "band gap", "method": {"name": "HSE06, without phonons or spin–orbit coupling, but for the values that name the coupling", "program": "dft", "known_error": "In our tests on 25 oxides of early transition metals to which it gave 2 to 4 eV, HSE06 missed the measured gap, mostly an edge of absorption, by 0.4 eV on average, and was usually too wide."}, "notes": ["The change that spin–orbit coupling makes to the gap is from HSE06 made self-consistent with it.", "HSE06's band edges weren't searched for again with the coupling, so its gap with that may really be narrower.", "Coordinates of k are in the reciprocal axes of the conventional cell."], "caution": "The crystal's structure or ground state is in some doubt; see the notes after the results.", "values": {"band_gap_eV": 3.39, "gap_type": "direct", "valence_top_at": "zone-boundary point k = (0.5, 0.5, 0.5)", "conduction_bottom_at": "zone-boundary point k = (0.5, 0.5, 0.5)", "least_direct_gap_eV": 3.39, "band_gap_with_spin_orbit_eV": 2.94, "least_direct_gap_with_spin_orbit_eV": 2.94}, "structure": {"cell": {"a": 8.496, "b": 8.582, "c": 8.442}, "sites": [["Ba", "1a", 0, 0, 0], ["Ba", "1b", 0.5, 0, 0], ["Ba", "1d", 0, 0, 0.5], ["Ba", "1h", 0.5, 0.5, 0.5], ["Sr", "1c", 0, 0.5, 0], ["Sr", "1e", 0.5, 0.5, 0], ["Sr", "1f", 0.5, 0, 0.5], ["Sr", "1g", 0, 0.5, 0.5], ["Bi", "4u", 0.249, 0.2599, 0.2557], ["Nb", "4u", 0.2497, 0.2561, 0.7507], ["O", "4u", 0.0186, 0.2478, 0.7033], ["O", "4u", 0.2084, 0.2997, 0.9757], ["O", "4u", 0.2312, 0.4909, 0.6994], ["O", "4u", 0.2581, 0.0336, 0.7887], ["O", "4u", 0.2972, 0.216, 0.5177], ["O", "4u", 0.4777, 0.2875, 0.7896]], "relaxed_in": "r²SCAN", "starting_structure": "a calculated one from the Materials Project"}, "ground_state": {"method": "r²SCAN", "program": "dft", "energy_above_hull_meV_per_atom": 51, "band_gap_eV": 2.65, "band_gap_with_spin_orbit_eV": 2.27, "magnetic_order": "none"}, "notes_on_the_results": {"notes": ["The remaining notes are on the crystal's structure and ground state.", "The ground state's band edges weren't searched for again with spin–orbit coupling, so its gap with that may be too wide."]}, "run_times": {"this_property": ["HSE06 single point with band energies (40 atoms, 3×3×3 k-mesh, bands at 7 k-points): 94 s on 32 vCPUs (Intel Xeon).", "HSE06 single point with band energies (40 atoms, 8 k-points, bands at 1 k-point): 58 s on 16 vCPUs (Intel Xeon).", "HSE06+SOC single point with band energies (40 atoms, 8 k-points, bands at 1 k-point): 4.7 min on 32 vCPUs (Intel Xeon).", "Together these used 3.6 vCPU-hours."]}}